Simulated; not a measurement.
{"formula": "C8H18BBr2NO2", "space_group": "P-1", "property": "spin–orbit splittings at the band edges", "method": {"name": "r²SCAN with spin–orbit coupling", "program": "dft", "known_error": "In our tests on 11 semiconductors with no atom heavier than tellurium, r²SCAN's split-off energies were typically 5% under the measured ones (in Carrier and Wei, arXiv:cond-mat/0403409), while its gaps are usually too narrow, and its spin splittings have had only one test against measurement (Sakano et al., arXiv:1205.3005)."}, "notes": ["The bands, and so the gap, were made self-consistent with spin–orbit coupling, with no atom moved.", "The crystal has an inversion, which with time reversal keeps every level twofold, so no band's spins are split.", "Coordinates of k are in the reciprocal axes of the conventional cell.", "The remaining notes are on the crystal's structure and ground state.", "In a crystal of molecules, the gap in r²SCAN+rVV10 was typically 35 to 45% narrower than by G₀W₀ in our tests."], "structure": {"cell": {"a": 6.763, "b": 9.392, "c": 10.38, "alpha": 103.44, "beta": 101.34, "gamma": 99.28}, "sites": [["C", "2i", 0.0787, 0.1123, 0.3834], ["C", "2i", 0.0566, 0.6991, 0.7293], ["C", "2i", 0.1188, 0.2199, 0.2974], ["C", "2i", 0.2635, 0.0464, 0.7], ["C", "2i", 0.2473, 0.6202, 0.0916], ["C", "2i", 0.2787, 0.8876, 0.1388], ["C", "2i", 0.3248, 0.331, 0.3656], ["C", "2i", 0.3269, 0.7711, 0.3256], ["H", "2i", -0.017, 0.8384, 0.5312], ["H", "2i", 0.0232, 0.6243, 0.7924], ["H", "2i", 0.0749, 0.6308, 0.6331], ["H", "2i", 0.0851, 0.6136, 0.0923], ["H", "2i", 0.1304, 0.1521, 0.1989], ["H", "2i", 0.1161, 0.8697, 0.1399], ["H", "2i", 0.1616, 0.7598, 0.3163], ["H", "2i", 0.2047, 0.7764, 0.7813], ["H", "2i", 0.2198, 0.0774, 0.4222], ["H", "2i", 0.3207, 0.4006, 0.465], ["H", "2i", 0.2695, 0.6151, -0.0101], ["H", "2i", 0.2964, 0.8806, 0.0359], ["H", "2i", 0.3023, 0.5293, 0.1256], ["H", "2i", 0.3596, 0.405, 0.3022], ["H", "2i", 0.3628, 0.9957, 0.2073], ["H", "2i", 0.3784, 0.6783, 0.3581], ["H", "2i", 0.4109, 0.877, 0.3974], ["H", "2i", 0.4522, 0.2734, 0.3809], ["B", "2i", 0.3915, 0.2063, 0.8052], ["O", "2i", 0.0624, 0.026, 0.6998], ["O", "2i", 0.3328, 0.954, 0.6289], ["N", "2i", 0.3664, 0.7671, 0.1874], ["Br", "2i", 0.2778, 0.3742, 0.7442], ["Br", "2i", 0.346, 0.2098, 0.9945]], "relaxed_in": "r²SCAN+rVV10", "starting_structure": "a measured one from the Crystallography Open Database"}, "values": {"r²SCAN_gap_without_the_coupling_eV": 4.62, "r²SCAN_gap_with_the_coupling_eV": 4.6, "valence_top_at": "zone-boundary point k = (−0.5, 0.5, 0.5)", "conduction_bottom_at": "near k = (0.25, −0.08, 0.42)", "valence_spin_splitting_meV": 0, "valence_spin_splitting_coefficient_α_eV_Å": 0, "conduction_spin_splitting_meV": 0, "conduction_spin_splitting_coefficient_α_eV_Å": 0}, "ground_state": {"method": "r²SCAN+rVV10", "program": "dft", "energy_above_hull_meV_per_atom": 169, "magnetic_order": "none"}, "notes_on_the_results": {"notes": ["Without the coupling, neither edge is a threefold level that lies clear of the other bands, so no split-off energy is given.", "The remaining notes are on the crystal's structure and ground state.", "Its volume ends 7% smaller than in the measured structure from which it began. The calculation leaves out thermal and zero-point expansion."]}, "run_times": {"this_property": ["r²SCAN single point, 2 runs (64 atoms): 11 s (16 k-points) and 24 s (72 k-points) on 16 vCPUs.", "r²SCAN single point with band energies, 3 runs (64 atoms, 16 k-points): from 16 s (bands at 15 k-points) to 36 s (bands at 82 k-points) on 16 vCPUs (Intel Xeon), summing to 75 s.", "r²SCAN+SOC single point with band energies (64 atoms, 16 k-points, with a search for the band edges over many further k-points): 41 s on 16 vCPUs (Intel Xeon).", "Together these used 40 vCPU-minutes."]}}